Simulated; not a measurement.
{"series": "Guests in place of Si at 0.0 and 4.5 Å in tetragonal MoSi₂(110)", "what_changes": "the guest", "about": "These values are gathered from the members' own records, and the series may have further members that aren't given here. A pair of members is compared in the methods that have both. The methods disagree on it if two put it in opposite orders, each by more than any stated margin, and it's otherwise too close to tell if one is within that margin. Signs are counted likewise. A percentage is null where the mean size is within the margin. Agreement between methods doesn't show that they're right.", "quantities": [{"quantity": "the formation energy at the inner site, in eV", "methods_and_checks": ["Plane-wave PAW DFT in VASP 6.6.1, with its usual datasets at 450 eV. rev-vdW-DF2 made the structures, from the proposals of the learned potential PET-MAD. RPBE, BEEF-vdW and r²SCAN+rVV10 are single points on those, with all lengths scaled to each one's own lattice. The face is an ideal one, in a small cell with no other defect, and energies are electronic unless they say otherwise. The outer site is that element's outermost, and the inner one the deepest that was calculated on the same sublattice, each with its depth under the face's outermost atoms. B, C, N, O, P, S, the halogens, Ga, As, In and Sb are counted from their hydrides less H2, H from H2, Mn from its free atom, and the rest from their solids. Our check against measurements, mostly quoted ones, had only lone atoms in pure metals, with no halogen and only two on a lattice site. It added the interstitials' zero-point energies. For the deepest H's energy against the enthalpy of solution in the bulk, in 14 cases (H), rev-vdW-DF2 was off by a mean 0.11 eV (24% of their mean size), and by 21% in the changes between them, which met our mark. The first figure is 42% in RPBE, 52% in BEEF-vdW and 23% in r²SCAN+rVV10. For the face's state against the deepest, beside the enthalpy of segregation, in 15 cases (C, S, Si and H), rev-vdW-DF2 was off by a mean 0.29 eV (23% of their mean size), and by 56% in the changes between them, which missed our mark. The first figure is 25% in RPBE, 25% in BEEF-vdW and 30% in r²SCAN+rVV10. Those on a lattice site were off by 0.70 eV (50%) and 0.75 eV (79%), against measurements that we had marked beforehand as weak."], "members": [{"member": "H", "note": "At 0.0 Å the guest lies 2.3 Å off the site, at the side of the vacancy, whose own cost these energies include. At 4.5 Å the guest lies 0.9 Å off the site, at the side of the vacancy, whose own cost these energies include.", "rev-vdW-DF2": 2.27, "RPBE": 2.29, "BEEF-vdW": 2.49, "r²SCAN+rVV10": 2.37}, {"member": "B", "note": "At 0.0 Å the guest lies 1.6 Å off the site, beside or over the vacancy, rather than in it.", "BEEF-vdW": 0.8}, {"member": "N", "note": "At 0.0 Å the guest lies 1.1 Å off the site, beside or over the vacancy, rather than in it. At 4.5 Å the guest lies 0.9 Å off the site, beside or over the vacancy, rather than in it.", "rev-vdW-DF2": 3.82, "RPBE": 4.36, "BEEF-vdW": 4.14, "r²SCAN+rVV10": 4.22}, {"member": "O", "note": "At 0.0 Å the guest lies 1.7 Å off the site, beside or over the vacancy, rather than in it.", "rev-vdW-DF2": 3.53, "RPBE": 4.07, "BEEF-vdW": 3.81, "r²SCAN+rVV10": 3.91}, {"member": "F", "note": "At 0.0 Å the guest lies 2.3 Å off the site, beside or over the vacancy, rather than in it.", "rev-vdW-DF2": 3.29, "RPBE": 3.7, "BEEF-vdW": 3.49, "r²SCAN+rVV10": 3.46}, {"member": "Mg", "rev-vdW-DF2": 1.45, "RPBE": 1.51, "BEEF-vdW": 1.53, "r²SCAN+rVV10": 1.55}, {"member": "Al"}, {"member": "P", "BEEF-vdW": 0.02, "r²SCAN+rVV10": 0.03}, {"member": "S", "note": "At 0.0 Å the guest lies 1.7 Å off the site, beside or over the vacancy, rather than in it."}, {"member": "Cl", "note": "At 0.0 Å the guest lies 2.0 Å off the site, beside or over the vacancy, rather than in it.", "rev-vdW-DF2": 3.7, "RPBE": 4.53, "BEEF-vdW": 4.24, "r²SCAN+rVV10": 4.25}, {"member": "Sc", "rev-vdW-DF2": 1.06, "RPBE": 1.25, "BEEF-vdW": 1.18, "r²SCAN+rVV10": 1.23}, {"member": "Ti"}, {"member": "Ni", "rev-vdW-DF2": 1.73, "RPBE": 1.69, "BEEF-vdW": 1.75, "r²SCAN+rVV10": 1.97}, {"member": "Cu", "note": "The state at 4.5 Å may be a magnet, as its test with spin gave no usable energy.", "RPBE": 1.69, "BEEF-vdW": 1.76, "r²SCAN+rVV10": 1.87}, {"member": "Zn", "rev-vdW-DF2": 1.19, "RPBE": 1.22, "BEEF-vdW": 1.26, "r²SCAN+rVV10": 1.22}, {"member": "Ga"}, {"member": "Ge"}, {"member": "As", "rev-vdW-DF2": -0.07, "r²SCAN+rVV10": 0.2}, {"member": "Br", "note": "At 0.0 Å the guest lies 2.1 Å off the site, beside or over the vacancy, rather than in it.", "rev-vdW-DF2": 3.83, "RPBE": 4.67, "BEEF-vdW": 4.4, "r²SCAN+rVV10": 4.45}, {"member": "Zr", "note": "The state at 2.3 Å has one of the film's atoms 1.2 Å off its site, so its energy includes that rearrangement.", "rev-vdW-DF2": 1.8, "RPBE": 1.9, "BEEF-vdW": 1.93, "r²SCAN+rVV10": 1.99}, {"member": "Nb", "rev-vdW-DF2": 2.24, "RPBE": 2.25, "BEEF-vdW": 2.31, "r²SCAN+rVV10": 2.4}, {"member": "Mo", "rev-vdW-DF2": 3.0, "RPBE": 2.99, "BEEF-vdW": 3.07, "r²SCAN+rVV10": 3.31}, {"member": "Ru", "rev-vdW-DF2": 3.12, "RPBE": 3.07, "BEEF-vdW": 3.13, "r²SCAN+rVV10": 3.46}, {"member": "Rh", "rev-vdW-DF2": 2.46, "RPBE": 2.41, "BEEF-vdW": 2.52, "r²SCAN+rVV10": 2.78}, {"member": "Pd", "rev-vdW-DF2": 2.25, "RPBE": 2.27, "BEEF-vdW": 2.43, "r²SCAN+rVV10": 2.59}, {"member": "Ag", "note": "The state at 4.5 Å may be a magnet, as its test with spin gave no usable energy.", "rev-vdW-DF2": 3.02, "RPBE": 3.12, "BEEF-vdW": 3.3, "r²SCAN+rVV10": 3.36}, {"member": "In", "note": "At 0.0 Å the guest lies 0.9 Å off the site, beside or over the vacancy, rather than in it.", "r²SCAN+rVV10": 0.3}, {"member": "Sn", "note": "At 0.0 Å the guest lies 1.2 Å off the site, beside or over the vacancy, rather than in it.", "rev-vdW-DF2": 1.99, "RPBE": 2.17, "BEEF-vdW": 2.2, "r²SCAN+rVV10": 2.09}, {"member": "Sb", "note": "At 0.0 Å the guest lies 1.3 Å off the site, beside or over the vacancy, rather than in it.", "rev-vdW-DF2": 0.6}, {"member": "I", "note": "At 0.0 Å the guest lies 2.3 Å off the site, beside or over the vacancy, rather than in it.", "rev-vdW-DF2": 4.26, "RPBE": 5.09, "BEEF-vdW": 4.78, "r²SCAN+rVV10": 4.88}, {"member": "Hf", "rev-vdW-DF2": 1.51, "RPBE": 1.62, "BEEF-vdW": 1.63, "r²SCAN+rVV10": 1.62}, {"member": "Ta", "rev-vdW-DF2": 2.13, "RPBE": 2.14, "BEEF-vdW": 2.2, "r²SCAN+rVV10": 2.27}, {"member": "W", "rev-vdW-DF2": 3.18, "RPBE": 3.18, "BEEF-vdW": 3.27, "r²SCAN+rVV10": 3.5}, {"member": "Ir", "rev-vdW-DF2": 2.79, "RPBE": 2.73, "BEEF-vdW": 2.84, "r²SCAN+rVV10": 3.12}, {"member": "Pt", "rev-vdW-DF2": 2.23, "RPBE": 2.19, "BEEF-vdW": 2.37, "r²SCAN+rVV10": 2.52}]}, {"quantity": "the energy at the outer site over that at the inner, in eV", "methods_and_checks": ["Plane-wave PAW DFT in VASP 6.6.1, with its usual datasets at 450 eV. rev-vdW-DF2 made the structures, from the proposals of the learned potential PET-MAD. RPBE, BEEF-vdW and r²SCAN+rVV10 are single points on those, with all lengths scaled to each one's own lattice. The face is an ideal one, in a small cell with no other defect, and energies are electronic unless they say otherwise. The outer site is that element's outermost, and the inner one the deepest that was calculated on the same sublattice, each with its depth under the face's outermost atoms. B, C, N, O, P, S, the halogens, Ga, As, In and Sb are counted from their hydrides less H2, H from H2, Mn from its free atom, and the rest from their solids. Our check against measurements, mostly quoted ones, had only lone atoms in pure metals, with no halogen and only two on a lattice site. It added the interstitials' zero-point energies. For the deepest H's energy against the enthalpy of solution in the bulk, in 14 cases (H), rev-vdW-DF2 was off by a mean 0.11 eV (24% of their mean size), and by 21% in the changes between them, which met our mark. The first figure is 42% in RPBE, 52% in BEEF-vdW and 23% in r²SCAN+rVV10. For the face's state against the deepest, beside the enthalpy of segregation, in 15 cases (C, S, Si and H), rev-vdW-DF2 was off by a mean 0.29 eV (23% of their mean size), and by 56% in the changes between them, which missed our mark. The first figure is 25% in RPBE, 25% in BEEF-vdW and 30% in r²SCAN+rVV10. Those on a lattice site were off by 0.70 eV (50%) and 0.75 eV (79%), against measurements that we had marked beforehand as weak."], "members": [{"member": "H", "note": "At 0.0 Å the guest lies 2.3 Å off the site, at the side of the vacancy, whose own cost these energies include. At 4.5 Å the guest lies 0.9 Å off the site, at the side of the vacancy, whose own cost these energies include.", "rev-vdW-DF2": -1.31, "RPBE": -1.31, "BEEF-vdW": -1.54, "r²SCAN+rVV10": -1.46}, {"member": "B", "note": "At 0.0 Å the guest lies 1.6 Å off the site, beside or over the vacancy, rather than in it.", "rev-vdW-DF2": -0.4, "RPBE": -0.44, "BEEF-vdW": -0.55, "r²SCAN+rVV10": -0.56}, {"member": "N", "note": "At 0.0 Å the guest lies 1.1 Å off the site, beside or over the vacancy, rather than in it. At 4.5 Å the guest lies 0.9 Å off the site, beside or over the vacancy, rather than in it.", "rev-vdW-DF2": -2.32, "RPBE": -2.47, "BEEF-vdW": -2.57, "r²SCAN+rVV10": -2.56}, {"member": "O", "note": "At 0.0 Å the guest lies 1.7 Å off the site, beside or over the vacancy, rather than in it.", "rev-vdW-DF2": -3.41, "RPBE": -3.68, "BEEF-vdW": -3.76, "r²SCAN+rVV10": -3.88}, {"member": "F", "note": "At 0.0 Å the guest lies 2.3 Å off the site, beside or over the vacancy, rather than in it.", "rev-vdW-DF2": -3.23, "RPBE": -3.47, "BEEF-vdW": -3.5, "r²SCAN+rVV10": -3.48}, {"member": "Mg", "RPBE": -1.28, "BEEF-vdW": -1.37, "r²SCAN+rVV10": -1.36}, {"member": "Al", "rev-vdW-DF2": -0.43, "RPBE": -0.39, "BEEF-vdW": -0.43, "r²SCAN+rVV10": -0.43}, {"member": "P", "rev-vdW-DF2": -0.24, "RPBE": -0.31, "BEEF-vdW": -0.3, "r²SCAN+rVV10": -0.27}, {"member": "S", "note": "At 0.0 Å the guest lies 1.7 Å off the site, beside or over the vacancy, rather than in it.", "rev-vdW-DF2": -1.9, "RPBE": -2.25, "BEEF-vdW": -2.3, "r²SCAN+rVV10": -2.32}, {"member": "Cl", "note": "At 0.0 Å the guest lies 2.0 Å off the site, beside or over the vacancy, rather than in it.", "rev-vdW-DF2": -4.0, "RPBE": -4.44, "BEEF-vdW": -4.51, "r²SCAN+rVV10": -4.6}, {"member": "Sc", "rev-vdW-DF2": -1.52, "RPBE": -1.57, "BEEF-vdW": -1.59, "r²SCAN+rVV10": -1.59}, {"member": "Ti", "rev-vdW-DF2": -1.21, "RPBE": -1.24, "BEEF-vdW": -1.27, "r²SCAN+rVV10": -1.24}, {"member": "Ni", "rev-vdW-DF2": -1.55, "RPBE": -1.58, "BEEF-vdW": -1.68, "r²SCAN+rVV10": -1.64}, {"member": "Cu", "note": "The state at 4.5 Å may be a magnet, as its test with spin gave no usable energy.", "rev-vdW-DF2": -1.23, "RPBE": -1.27, "BEEF-vdW": -1.37, "r²SCAN+rVV10": -1.29}, {"member": "Zn", "RPBE": -0.98, "BEEF-vdW": -1.07}, {"member": "Ga", "rev-vdW-DF2": -0.58, "RPBE": -0.6, "BEEF-vdW": -0.66, "r²SCAN+rVV10": -0.54}, {"member": "Ge", "rev-vdW-DF2": -0.38, "RPBE": -0.4, "BEEF-vdW": -0.44}, {"member": "As", "rev-vdW-DF2": -0.67, "RPBE": -0.76, "BEEF-vdW": -0.76, "r²SCAN+rVV10": -0.66}, {"member": "Br", "note": "At 0.0 Å the guest lies 2.1 Å off the site, beside or over the vacancy, rather than in it.", "rev-vdW-DF2": -4.45, "RPBE": -4.87, "BEEF-vdW": -4.98, "r²SCAN+rVV10": -5.11}, {"member": "Zr", "note": "The state at 2.3 Å has one of the film's atoms 1.2 Å off its site, so its energy includes that rearrangement.", "rev-vdW-DF2": -1.92, "RPBE": -1.99, "BEEF-vdW": -2.02, "r²SCAN+rVV10": -2.05}, {"member": "Nb", "rev-vdW-DF2": -1.94, "RPBE": -1.99, "BEEF-vdW": -2.01, "r²SCAN+rVV10": -2.07}, {"member": "Mo", "rev-vdW-DF2": -2.35, "RPBE": -2.4, "BEEF-vdW": -2.46, "r²SCAN+rVV10": -2.56}, {"member": "Ru", "rev-vdW-DF2": -2.92, "RPBE": -2.96, "BEEF-vdW": -3.03, "r²SCAN+rVV10": -3.19}, {"member": "Rh", "rev-vdW-DF2": -2.8, "RPBE": -2.86, "BEEF-vdW": -2.97, "r²SCAN+rVV10": -3.07}, {"member": "Pd", "rev-vdW-DF2": -2.55, "RPBE": -2.63, "BEEF-vdW": -2.77, "r²SCAN+rVV10": -2.8}, {"member": "Ag", "note": "The state at 4.5 Å may be a magnet, as its test with spin gave no usable energy.", "rev-vdW-DF2": -2.39, "RPBE": -2.53, "BEEF-vdW": -2.67, "r²SCAN+rVV10": -2.59}, {"member": "In", "note": "At 0.0 Å the guest lies 0.9 Å off the site, beside or over the vacancy, rather than in it.", "rev-vdW-DF2": -1.94, "RPBE": -2.01, "BEEF-vdW": -2.12, "r²SCAN+rVV10": -1.95}, {"member": "Sn", "note": "At 0.0 Å the guest lies 1.2 Å off the site, beside or over the vacancy, rather than in it.", "rev-vdW-DF2": -1.88, "RPBE": -1.96, "BEEF-vdW": -2.06, "r²SCAN+rVV10": -1.84}, {"member": "Sb", "note": "At 0.0 Å the guest lies 1.3 Å off the site, beside or over the vacancy, rather than in it.", "rev-vdW-DF2": -2.24, "RPBE": -2.31, "BEEF-vdW": -2.36, "r²SCAN+rVV10": -2.33}, {"member": "I", "note": "At 0.0 Å the guest lies 2.3 Å off the site, beside or over the vacancy, rather than in it.", "rev-vdW-DF2": -5.18, "RPBE": -5.51, "BEEF-vdW": -5.62, "r²SCAN+rVV10": -5.83}, {"member": "Hf", "rev-vdW-DF2": -1.48, "RPBE": -1.52, "BEEF-vdW": -1.52, "r²SCAN+rVV10": -1.51}, {"member": "Ta", "rev-vdW-DF2": -1.66, "RPBE": -1.7, "r²SCAN+rVV10": -1.77}, {"member": "W", "rev-vdW-DF2": -2.12, "RPBE": -2.15, "BEEF-vdW": -2.19, "r²SCAN+rVV10": -2.29}, {"member": "Ir", "rev-vdW-DF2": -2.94, "RPBE": -2.99, "BEEF-vdW": -3.08, "r²SCAN+rVV10": -3.25}, {"member": "Pt", "rev-vdW-DF2": -2.76, "RPBE": -2.83, "BEEF-vdW": -2.96, "r²SCAN+rVV10": -3.03}]}]}